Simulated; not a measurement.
{"formula": "KNa2PuI6", "space_group": "R3", "property": "magnetic ground state among collinear orders", "method": {"name": "r²SCAN+rVV10", "program": "dft", "known_error": "On compounds of Ce, Yb and the actinides in our tests, it told rightly whether a magnet has a net moment or is an antiferromagnet in 29 of 41, and gave moments to 30 of 43 that have no magnetic order."}, "notes": ["The moments are spins alone, and a site's is that within a sphere whose radius is about 0.4 of its atom's shortest bond.", "The values with spin–orbit coupling rest on a further run, with no atom moved and the spins started along c. All the others leave it out. A small change in an actinide's spin doesn't show that the coupling matters little.", "A partly filled 5f shell has several states in r²SCAN, and a calculation can end in one that is up to 0.1 eV per atom above the lowest, with another gap and another ranking of the magnetic orders.", "The moments on plutonium are the spins alone, without the orbital moment, which opposes the spin and is usually as large or larger. The real moments on plutonium, and their order, may be quite different, or they may vanish. With five 5f electrons plutonium's real moment is about 1 μB at most, and with six it is zero, so a larger spin here doesn't mean a larger real moment.", "r²SCAN puts the filled 5f levels of plutonium too high and the empty ones too low, so the real gap may be much wider than r²SCAN's, as it was by 1.5 to 2 eV in our tests of three dioxides.", "With spin–orbit coupling a gap in r²SCAN+rVV10 is usually too narrow, so it needn't be nearer the real one than the gap without."], "caution": "Some of these results are doubtful; see the notes after them.", "structure": {"cell": {"a": 8.014, "c": 22.183}, "sites": [["K", "3a", 0, 0, 0], ["Na", "3a", 0, 0, 0.1873], ["Na", "3a", 0, 0, 0.6992], ["Pu", "3a", 0, 0, 0.5131], ["I", "9b", 0.0087, 0.3356, 0.1047], ["I", "9b", 0.0543, 0.7085, 0.2676]], "relaxed_in": "r²SCAN+rVV10", "starting_structure": "a calculated one from the Alexandria database"}, "values": {"magnetic_order": "ferromagnetic", "kind_of_order_is_decided_in_this_method": false, "net_moment_μB_per_formula_unit": 5.0, "magnetisation_T": 0.14, "site_moments_μB": {"Pu": 4.93}, "with_spin_orbit": {"sizes_of_spin_moments_μB": {"Pu": 4.76}, "net_spin_moment_μB_per_formula_unit": 4.87}, "without_it_on_the_same_k_points": {"sizes_of_spin_moments_μB": {"Pu": 4.93}, "net_spin_moment_μB_per_formula_unit": 5.0}, "list_of_orders_from_another_structure_or_filling": [{"order": "spins opposed in 2/3 of the Pu–Pu pairs at 7.96 Å and 1/3 at 8.79 Å", "energy_meV_per_magnetic_atom": -23}, {"order": "parallel spins", "energy_meV_per_magnetic_atom": 0}, {"order": "spins opposed in 2/3 of the Pu–Pu pairs at 7.96 Å and 2/3 at 8.79 Å", "energy_meV_per_magnetic_atom": 0.0}, {"order": "spins opposed in none of the Pu–Pu pairs at 7.96 Å and all at 8.79 Å", "energy_meV_per_magnetic_atom": 0.2}]}, "ground_state": {"method": "r²SCAN+rVV10", "program": "dft", "energy_above_hull_meV_per_atom": 36}, "notes_on_the_results": {"notes": ["By their coarse meshes of k-points, the list's energies can be several meV off.", "The magnetic order is undecided, since the lowest states are too close to rank with confidence. One of them has opposed spins and no net moment, and the values are for another.", "This is the lowest state found from four collinear starts. The list's distances and energies, per Pu, are from rougher runs with fewer k-points, on the structure to which parallel spins first relaxed. With the two compared states relaxed and with the full k-points, the best other state lies within 0.1 meV per Pu of it.", "Parallel spins gain 33 meV per Pu by a distortion that changes the crystal's symmetry, to which an opposed order led, and the comparison allows for that. Much of that gain may come from another filling of the f orbitals, and not from the atoms' moves.", "A distortion to a lower symmetry shifts atoms by up to 0.03 Å, which is averaged out in the structure that is given.", "The list is from before parallel spins gained 33 meV per Pu, so its differences hold much of that gain, and aren't couplings of the spins."]}}